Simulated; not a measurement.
{"formula": "NaHI2O6", "space_group": "C2/c", "property": "relaxed structure and formation energy", "method": {"name": "r²SCAN", "program": "our DFT code", "known_error": "On oxides and halides in our tests, it missed measured formation enthalpies by 0.07 eV per atom and volumes by 1% on average. Its competing phases and elements may have used any of our builds. Put on one zero, their energies agreed within 0.13 meV per atom in nine of ten, but about one magnetic run in fifty ended in another state."}, "notes": ["A learned potential took the relaxation's first steps, and DFT finished it. No distortion of lower symmetry was looked for, except any that an order of spins or orbitals brings, so the crystal may be unstable against one.", "The values with spin–orbit coupling rest on a further run, with no atom moved. All the others leave it out. In our tests on six compounds, our DFT code and VASP differed by 0.01 eV per atom on average in the coupling's effect on the formation energy.", "The hull is built from a list of measured and predicted phases of these elements, in the same method. Most of those were relaxed by a learned potential and then loosely by DFT, which in a few left the potential's cell as it was.", "A label such as O1 counts that element's sites, in the structure's order.", "The formation energy is relative to bcc Na, H₂ molecules, solid I₂ and O₂ molecules.", "Our list of phases has no other structure of this formula, so none was compared.", "The gap in r²SCAN is typically 20 to 30% too narrow, by our tests."], "structure": {"cell": {"a": 8.247, "b": 12.316, "c": 6.424, "beta": 93.88}, "sites": [["Na", "4e", 0, 0.1079, 0.25], ["H", "4e", 0, 0.9043, 0.25], ["I", "8f", 0.1921, 0.3751, 0.1204], ["O", "8f", 0.0916, 0.0862, 0.9017], ["O", "8f", 0.1612, 0.4398, 0.3653], ["O", "8f", 0.2121, 0.237, 0.2137]], "relaxed_in": "r²SCAN", "before_relaxation": {"source": "a calculated one from the Alexandria database", "space_group": "C2/c", "cell": {"a": 8.482, "b": 12.32, "c": 6.572, "beta": 91.91}, "sites": [["Na", "4e", 0, 0.1076, 0.25], ["H", "4e", 0, 0.9031, 0.25], ["I", "8f", 0.1951, 0.3754, 0.1266], ["O", "8f", 0.091, 0.0856, 0.8942], ["O", "8f", 0.1548, 0.4381, 0.3695], ["O", "8f", 0.2099, 0.2342, 0.2109]]}}, "values": {"formation_energy_eV_per_atom": -0.648, "energy_above_hull_meV_per_atom": 74, "cohesive_energy_eV_per_atom": 2.94, "band_gap_eV": 3.71, "gap_is_direct": true, "least_direct_gap_eV": 3.71, "density_g_per_cm3": 3.81, "volume_Å3_per_atom": 16.28, "magnetic_order": "none", "formation_energy_with_spin_orbit_eV_per_atom": -0.635, "band_gap_with_spin_orbit_eV": 3.68, "least_direct_gap_with_spin_orbit_eV": 3.68, "dimensions_of_bonding": 3, "is_polar": false, "nearest_neighbours_Å": {"H–O": 1.2, "I–O": 1.8, "Na–O": 2.39}, "neighbours": {"Na": "6 O (2 at 2.39, 2 at 2.42 and 2 at 2.67 Å)", "H": "2 O at 1.20 Å (169° apart)", "I": "3 O (1 at 1.80, 1 at 1.81 and 1 at 1.86 Å) [IO₃ trigonal pyramid]", "O1": "1 H at 1.20 Å, 1 I at 1.86 Å and 2 Na at 2.42 and 2.67 Å", "O2": "1 I at 1.80 Å", "O3": "1 I at 1.81 Å and 1 Na at 2.39 Å"}, "lowest_mixture_of_other_formulas": [{"formula": "NaI3O8", "space_group": "P-4", "share_of_atoms": 0.6, "formation_energy_eV_per_atom": -0.543, "structure_is_from": "the Materials Project"}, {"formula": "NaIO3", "space_group": "Pnma", "share_of_atoms": 0.25, "formation_energy_eV_per_atom": -0.956, "structure_is_from": "the Materials Project"}, {"formula": "H2O", "space_group": "Cmc2_1", "share_of_atoms": 0.15, "formation_energy_eV_per_atom": -1.045, "structure_is_from": "the Materials Project"}], "energy_above_that_mixture_meV_per_atom": 74}, "notes_on_the_results": {"notes": ["Through its 6 O, Na shares edges with 2 Na, and corners with 6 I. Through its 3 O, I shares corners with 3 Na.", "No moments survive from a start with parallel spins.", "The band gap is direct, at Γ."]}, "run_times": {"relaxation_and_ground_state": ["The learned potential PET-MAD, first guess at the structure, which DFT may not use (20 atoms): 16 s on 4 vCPUs (AMD EPYC).", "Our DFT code, r²SCAN single point, 2 runs (20 atoms): 18 s (3×3×3 k-mesh) and 24 s (36 k-points, spin-polarised) on 4 vCPUs (Intel Xeon).", "Our DFT code, r²SCAN single point (20 atoms, 120 k-points): 13 s on 16 vCPUs (Intel Xeon).", "Our DFT code, r²SCAN relaxation (20 atoms, 36 k-points, 7 steps): 16 s on 16 vCPUs (Intel Xeon).", "Our DFT code, r²SCAN single point with band energies (20 atoms, 36 k-points, bands at 71 k-points): 14 s on 16 vCPUs (Intel Xeon).", "Our DFT code, r²SCAN single point with band energies (20 atoms, 36 k-points, bands at 5 k-points): 20 s on 4 vCPUs (Intel Xeon).", "Our DFT code, r²SCAN+SOC single point with band energies (20 atoms, 3×3×3 k-mesh, bands at 9 k-points): 17 s on 16 vCPUs (Intel Xeon).", "Together these used 21 vCPU-minutes."]}}